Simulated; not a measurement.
{"formula": "Au6GaSi", "space_group": "P-1", "property": "relaxed structure and formation energy", "method": {"name": "r²SCAN", "program": "dft", "known_error": "On alloys and other crystals with few anions or none in our tests, it missed measured formation enthalpies by 0.05 eV per atom and volumes by 1.5% on average. Its competing phases and elements may have used any of our builds. Put on one zero, their energies agreed within 0.13 meV per atom in nine of ten, but about one magnetic run in fifty ended in another state."}, "notes": ["The values with spin–orbit coupling rest on a further run, with no atom moved. All the others leave it out.", "The hull is built from a list of measured and predicted phases of these elements, in the same method. Most of those were relaxed by a learned potential and then loosely by DFT, which in a few left the potential's cell as it was.", "In our tests the cohesive energies of 22 transition metals missed by 0.4 eV per atom on average, and a compound carries its elements' errors in proportion.", "The states at the Fermi level are averaged over about 0.1 eV.", "A label such as Au1 counts that element's sites, in the structure's order.", "The formation energy is relative to fcc Au, α-Ga and diamond Si.", "Our list of phases has no other structure of this formula, so none was compared."], "values": {"formation_energy_eV_per_atom": 0.032, "energy_above_hull_meV_per_atom": 102, "cohesive_energy_eV_per_atom": 3.47, "band_gap_eV": 0.0, "states_at_fermi_level_per_eV_per_atom": 0.34, "unenhanced_sommerfeld_coefficient_mJ_per_K2_per_mol_of_atoms": 0.79, "density_g_per_cm3": 14.53, "volume_Å3_per_atom": 18.28, "magnetic_order": "none", "formation_energy_with_spin_orbit_eV_per_atom": 0.029, "band_gap_with_spin_orbit_eV": 0.0, "states_at_fermi_level_with_spin_orbit_per_eV_per_atom": 0.34, "dimensions_of_bonding": 3, "is_polar": false, "nearest_neighbours_Å": {"Au–Si": 2.43, "Au–Ga": 2.57}, "neighbours": {"Au1": "1 Si at 2.54 Å, 1 Ga at 2.57 Å and 7 Au at 2.83 to 3.05 Å", "Au2": "1 Si at 2.56 Å, 1 Ga at 2.72 Å and 6 Au at 2.73 to 2.97 Å", "Au3": "1 Si at 2.43 Å, 1 Ga at 2.59 Å and 7 Au at 2.86 to 3.05 Å", "Ga": "6 Au (2 at 2.57, 2 at 2.59 and 2 at 2.72 Å)", "Si": "6 Au (2 at 2.43, 2 at 2.54 and 2 at 2.56 Å)"}, "shortest_distances_of_other_pairs_Å": {"Ga–Si": 3.97}, "lowest_mixture_of_other_formulas": [{"formula": "Au4Si", "space_group": "I-42m", "share_of_atoms": 0.625, "formation_energy_eV_per_atom": -0.019, "structure_is_from": "OQMD"}, {"formula": "Au3Ga2", "space_group": "Pnma", "share_of_atoms": 0.312, "formation_energy_eV_per_atom": -0.187, "structure_is_from": "Alexandria"}, {"formula": "Au", "share_of_atoms": 0.062}], "energy_above_that_mixture_meV_per_atom": 102}, "structure": {"cell": {"a": 5.382, "b": 5.732, "c": 5.868, "alpha": 60.86, "beta": 71.24, "gamma": 70.47}, "sites": [["Au", "2i", 0.0091, 0.7437, 0.5001], ["Au", "2i", 0.2622, 0.5312, 0.9408], ["Au", "2i", 0.4899, 0.0161, 0.7424], ["Ga", "1a", 0, 0, 0], ["Si", "1h", 0.5, 0.5, 0.5]], "relaxed_in": "r²SCAN", "before_relaxation": {"source": "a calculated one from the Alexandria database", "space_group": "P-1", "cell": {"a": 5.432, "b": 5.681, "c": 5.872, "alpha": 63.01, "beta": 71.3, "gamma": 72.49}, "sites": [["Au", "2i", 0.0123, 0.7433, 0.4995], ["Au", "2i", 0.2638, 0.5247, 0.9437], ["Au", "2i", 0.4951, 0.0143, 0.7431], ["Ga", "1a", 0, 0, 0], ["Si", "1h", 0.5, 0.5, 0.5]]}}, "notes_on_the_results": {"notes": ["DFT reaches this structure both by itself and after a learned potential has taken the relaxation's first steps. No distortion of lower symmetry was looked for, except any that an order of spins or orbitals brings, so the crystal may be unstable against one.", "No lower state came from starting with parallel spins."]}, "run_times": {"relaxation_and_ground_state": ["The learned potential PET-MAD, first guess at the structure, which DFT may not use (8 atoms): 15 s on 4 vCPUs (AMD EPYC).", "r²SCAN single point, 3 runs (8 atoms): from 19 s (216 k-points, light settings) to 24 s (64 k-points, spin-polarised) on 4 vCPUs (Intel Xeon), summing to 65 s.", "r²SCAN single point, 3 runs (8 atoms): from 6 s to 15 s (both of those: 216 k-points, spin-polarised, light settings) on 16 vCPUs, summing to 32 s.", "r²SCAN relaxation, 4 runs (8 atoms): from 8 s (120 k-points, 4 steps) to 57 s (288 k-points, 12 steps) on 16 vCPUs, summing to 1.8 min.", "r²SCAN single point with band energies (8 atoms, 336 k-points, bands at 775 k-points): 41 s on 16 vCPUs (Intel Xeon).", "r²SCAN single point with density of states (8 atoms, 150 k-points, 1,200-point k-mesh for the density of states): 8 s on 16 vCPUs (AMD EPYC).", "r²SCAN+SOC single point with density of states (8 atoms, 150 k-points, 1,200-point k-mesh for the density of states): 37 s on 16 vCPUs (AMD EPYC).", "Together these used 65 vCPU-minutes."]}}